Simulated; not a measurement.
{"formula": "Ca2VN3", "space_group": "C2/c", "property": "phonon spectrum", "method": {"name": "harmonic phonons by finite displacements in r²SCAN", "program": "The DFT code for the forces and phonopy 4.13 for the interpolation, with our own scripts for the force constants and sums", "known_error": "In our tests of r²SCAN on insulators without moments, the highest optical frequency at Γ, without any longitudinal shift, was typically 1.3% from the measured one (91 crystals) and the entropy at 298 K 1.2% (62), with nine in ten within about 6 and 4%, but one soft polar mode was 30% too low."}, "notes": ["The force constants are from frozen waves at 6 distinct wavevectors, on a superlattice that is at least 11 Å across.", "The LO–TO splitting is from Born charges and ε∞ found by perturbation theory with r²SCAN.", "The optical frequencies at Γ are without the shift of the longitudinal modes.", "The sums over the modes are given whether or not the crystal survives to each temperature, and leave out anharmonicity and thermal expansion.", "An instability between the calculated wavevectors could be missed, as could a weak one to a uniform strain.", "The Debye temperature is that of a Debye spectrum with the same mean frequency, and can lie far from the usual one, which rests on the sound waves.", "The dispersion's lines are in the reciprocal axes of the conventional cell, and run from Γ up to the wave that doubles the primitive cell. A point with * is interpolated, which is least sure for the lowest branches, and can make a real mode imaginary. At ζ = 0 the longitudinal modes have their shift for that direction.", "Wavevectors q are in the reciprocal axes of the conventional cell. After ≡ comes the shortest equivalent one.", "The remaining notes are on the crystal's structure and ground state.", "The gap in r²SCAN is typically 20 to 30% too narrow, by our tests."], "structure": {"cell": {"a": 5.579, "b": 10.386, "c": 11.581, "beta": 92.18}, "sites": [["Ca", "8f", 0.2287, 0.1127, 0.4229], ["Ca", "8f", 0.2409, 0.2029, 0.8526], ["V", "8f", 0.2338, 0.4999, 0.8378], ["N", "4e", 0, 0.0061, 0.25], ["N", "4e", 0, 0.5879, 0.25], ["N", "8f", 0.1777, 0.3371, 0.371], ["N", "8f", 0.2163, 0.0924, 0.0381]], "relaxed_in": "r²SCAN", "starting_structure": "a measured one from the Crystallography Open Database"}, "values": {"has_imaginary_modes": false, "highest_frequency_cm-1": 965, "optical_frequencies_at_gamma_cm-1": [80, 111, 117, 119, 127, 146, 150, 173, 173, 175, 176, 189, 192, 192, 193, 203, 205, 211, 217, 224, 226, 226, 235, 236, 245, 248, 250, 251, 267, 267, 271, 278, 284, 286, 287, 307, 318, 321, 330, 341, 366, 370, 372, 395, 413, 416, 425, 428, 430, 442, 449, 460, 470, 495, 501, 580, 584, 692, 692, 746, 762, 765, 779, 780, 861, 872, 893, 935, 944], "highest_longitudinal_frequency_at_gamma_cm-1": 965, "frequencies_at_zone_boundary_cm-1": {"q = (0, 0, 1/2)": [54, 54, 60, 60, 108, 108, 120, 120, 149, 149, 166, 166, 180, 180, 186, 186, 197, 197, 204, 204, 213, 213, 215, 215, 230, 230, 242, 242, 255, 255, 264, 264, 275, 275, 286, 286, 289, 289, 316, 316, 335, 335, 356, 356, 366, 366, 407, 407, 419, 419, 434, 434, 450, 450, 459, 459, 499, 499, 582, 582, 693, 693, 759, 759, 773, 773, 866, 866, 891, 891, 944, 944], "q = (1/2, 1/2, 0)": [71, 88, 93, 100, 130, 130, 138, 148, 148, 161, 164, 169, 171, 177, 180, 182, 193, 193, 197, 199, 203, 211, 222, 223, 229, 241, 250, 257, 260, 265, 272, 277, 283, 284, 291, 295, 308, 310, 318, 319, 326, 326, 334, 345, 351, 365, 366, 368, 409, 411, 433, 439, 449, 451, 464, 470, 508, 518, 571, 580, 722, 727, 768, 780, 787, 788, 812, 843, 877, 884, 952, 956], "q = (1/2, 1/2, 1/2)": [75, 86, 94, 99, 120, 130, 138, 144, 155, 157, 167, 172, 172, 178, 183, 185, 193, 196, 196, 199, 214, 217, 218, 221, 225, 240, 246, 253, 258, 259, 265, 267, 287, 288, 293, 296, 312, 315, 316, 320, 322, 334, 338, 341, 352, 359, 365, 369, 411, 424, 434, 439, 446, 447, 465, 465, 511, 516, 575, 578, 715, 739, 761, 777, 789, 798, 807, 842, 880, 881, 953, 955], "q = (1, 0, 0) ≡ (0, 1, 0)": [86, 93, 116, 117, 124, 138, 147, 149, 153, 155, 161, 170, 175, 179, 183, 183, 188, 197, 207, 209, 210, 213, 221, 223, 225, 229, 246, 247, 249, 253, 258, 258, 263, 276, 277, 280, 283, 284, 295, 304, 322, 328, 334, 345, 356, 381, 396, 401, 405, 421, 431, 438, 440, 450, 458, 470, 479, 511, 573, 598, 691, 694, 749, 759, 790, 804, 841, 866, 886, 890, 935, 943], "q = (1, 0, 1/2) ≡ (0, 1, 1/2)": [96, 96, 122, 122, 136, 136, 139, 139, 153, 153, 160, 160, 167, 167, 193, 193, 198, 198, 205, 205, 209, 209, 218, 218, 231, 231, 240, 240, 251, 251, 258, 258, 270, 270, 284, 284, 289, 289, 305, 305, 314, 314, 340, 340, 366, 366, 398, 398, 416, 416, 435, 435, 447, 447, 458, 458, 499, 499, 584, 584, 693, 693, 754, 754, 797, 797, 857, 857, 886, 886, 939, 939]}, "dispersion_cm-1": {"(ζ, 0, 0)": {"ζ = 0": [0, 0, 0, 80, 111, 117, 119, 127, 146, 158, 173, 173, 176, 176, 189, 192, 193, 203, 205, 211, 217, 222, 224, 226, 235, 236, 241, 245, 248, 250, 251, 267, 270, 271, 278, 284, 287, 287, 307, 318, 321, 330, 341, 369, 370, 372, 413, 416, 425, 426, 428, 430, 442, 449, 460, 470, 495, 501, 580, 584, 692, 727, 762, 765, 779, 780, 842, 861, 872, 893, 944, 957], "ζ = 1/2*": [60, 92, 95, 99, 120, 120, 131, 151, 157, 164, 170, 171, 174, 177, 180, 182, 187, 192, 199, 200, 204, 215, 216, 224, 243, 243, 250, 254, 260, 268, 271, 273, 274, 283, 288, 290, 310, 312, 315, 323, 325, 334, 337, 344, 346, 364, 365, 368, 413, 417, 436, 438, 442, 445, 461, 477, 507, 517, 575, 581, 725, 725, 769, 778, 786, 794, 824, 827, 876, 885, 952, 956], "ζ = 1": [86, 93, 116, 117, 124, 138, 147, 149, 153, 155, 161, 170, 175, 179, 183, 183, 188, 197, 207, 209, 210, 213, 221, 223, 225, 229, 246, 247, 249, 253, 258, 258, 263, 276, 277, 280, 283, 284, 295, 304, 322, 328, 334, 345, 356, 381, 396, 401, 405, 421, 431, 438, 440, 450, 458, 470, 479, 511, 573, 598, 691, 694, 749, 759, 790, 804, 841, 866, 886, 890, 935, 943]}, "(0, ζ, 0)": {"ζ = 0": [0, 0, 0, 80, 112, 117, 119, 127, 146, 150, 173, 173, 175, 178, 189, 192, 193, 197, 203, 205, 211, 217, 224, 226, 226, 236, 237, 245, 248, 251, 257, 267, 271, 278, 284, 286, 287, 292, 307, 318, 330, 341, 352, 366, 372, 373, 395, 416, 416, 425, 428, 435, 442, 449, 460, 470, 496, 501, 584, 587, 692, 692, 746, 762, 765, 779, 861, 872, 882, 905, 935, 944], "ζ = 1/2*": [49, 64, 92, 116, 123, 134, 134, 142, 145, 151, 162, 169, 175, 178, 180, 185, 198, 200, 203, 204, 213, 214, 218, 218, 220, 231, 232, 240, 247, 252, 256, 264, 273, 273, 278, 279, 295, 296, 305, 322, 325, 334, 337, 356, 357, 379, 397, 408, 415, 425, 431, 435, 440, 452, 461, 465, 488, 507, 576, 594, 691, 693, 747, 761, 778, 788, 853, 871, 882, 899, 935, 944], "ζ = 1": [86, 93, 116, 117, 124, 138, 147, 149, 153, 155, 161, 170, 175, 179, 183, 183, 188, 197, 207, 209, 210, 213, 221, 223, 225, 229, 246, 247, 249, 253, 258, 258, 263, 276, 277, 280, 283, 284, 295, 304, 322, 328, 334, 345, 356, 381, 396, 401, 405, 421, 431, 438, 440, 450, 458, 470, 479, 511, 573, 598, 691, 694, 749, 759, 790, 804, 841, 866, 886, 890, 935, 943]}, "(0, 0, ζ)": {"ζ = 0": [0, 0, 0, 80, 111, 117, 119, 127, 146, 151, 173, 173, 176, 185, 189, 192, 192, 193, 203, 205, 211, 217, 224, 226, 226, 235, 236, 245, 248, 250, 251, 267, 271, 277, 278, 284, 287, 307, 310, 321, 330, 338, 341, 367, 370, 372, 395, 413, 416, 425, 430, 435, 442, 449, 460, 471, 495, 501, 580, 584, 692, 695, 756, 762, 765, 780, 861, 872, 889, 893, 943, 944], "ζ = 1/4*": [29, 30, 56, 73, 91, 113, 121, 146, 147, 150, 155, 172, 175, 185, 186, 192, 192, 195, 202, 206, 210, 213, 221, 222, 228, 233, 239, 243, 251, 254, 259, 264, 272, 274, 282, 285, 286, 305, 310, 322, 326, 342, 345, 363, 369, 369, 399, 413, 418, 420, 434, 434, 445, 449, 458, 467, 496, 500, 581, 583, 692, 694, 756, 761, 768, 778, 862, 870, 890, 892, 943, 944], "ζ = 1/2": [54, 54, 60, 60, 108, 108, 120, 120, 149, 149, 166, 166, 180, 180, 186, 186, 197, 197, 204, 204, 213, 213, 215, 215, 230, 230, 242, 242, 255, 255, 264, 264, 275, 275, 286, 286, 289, 289, 316, 316, 335, 335, 356, 356, 366, 366, 407, 407, 419, 419, 434, 434, 450, 450, 459, 459, 499, 499, 582, 582, 693, 693, 759, 759, 773, 773, 866, 866, 891, 891, 944, 944]}}, "density_of_states": {"bin_width_cm-1": 50, "percent_of_modes": [0, 4, 7, 14, 13, 13, 10, 4, 9, 4, 2, 3, 0, 1, 2, 5, 2, 4, 2, 1]}, "mean_frequency_cm-1": 370, "mean_frequency_by_element_cm-1": {"Ca": 206, "V": 399, "N": 470}, "debye_temperature_of_the_mean_frequency_K": 710, "widest_gap_cm-1": 92, "branch_groups": [{"branches": 58, "range_cm-1": [0, 518], "kinetic_energy_percent": {"N": 43, "Ca": 41, "V": 16}}, {"branches": 2, "range_cm-1": [571, 599], "kinetic_energy_percent": {"N": 62, "V": 37}}, {"branches": 10, "range_cm-1": [691, 905], "kinetic_energy_percent": {"N": 78, "V": 21}}, {"branches": 2, "range_cm-1": [935, 965], "kinetic_energy_percent": {"N": 95}}], "zero_point_energy_meV_per_atom": 68.8, "vibrational_free_energy_meV_per_atom": {"50 K": 69, "100 K": 67, "200 K": 59, "298 K": 43, "600 K": -42, "1000 K": -209}, "vibrational_entropy_J_per_K_mol_atoms": {"50 K": 0.9, "100 K": 4.2, "200 K": 12.2, "298 K": 19.0, "600 K": 33.8, "1000 K": 45.9}, "isochoric_heat_capacity_J_per_K_mol_atoms": {"50 K": 2.3, "100 K": 7.9, "200 K": 15.2, "298 K": 18.9, "600 K": 22.9, "1000 K": 24.2}, "isochoric_specific_heat_at_298_K_J_per_g_K": 0.655, "mean_on_site_force_constant_N_per_m": {"Ca": 114, "V": 640, "N": 232}, "rms_displacement_along_one_axis_at_298_K_Å": {"Ca": 0.087, "V": 0.063, "N": 0.091}, "rms_displacement_along_one_axis_at_0_K_Å": {"Ca": 0.049, "V": 0.036, "N": 0.06}, "rms_displacement_by_axis_at_298_K_Å": {"Ca": {"a": 0.103, "b": 0.077, "c": 0.078}, "V": {"a": 0.064, "b": 0.063, "c": 0.061}, "N": {"a": 0.1, "b": 0.089, "c": 0.084}}}, "ground_state": {"method": "r²SCAN", "program": "dft", "energy_above_hull_meV_per_atom": 0, "magnetic_order": "none"}, "notes_on_the_results": {"notes": ["The zone's boundary is listed only where a wave doubles the cell. The softest mode there has 48% of its kinetic energy on Ca, 30% on V and 22% on N, and moves the atoms mostly along a. N moves furthest."]}, "run_times": {"this_property": ["r²SCAN single point, 168 runs: from 13 s (24 atoms, 64 k-points) to 49 s (48 atoms, 32 k-points) on 16 vCPUs, summing to 87 min.", "r²SCAN DFPT permittivity and Born charges with their ground state (24 atoms, 50 k-points, further k-points of its own for the field's response): 43 s on 16 vCPUs (AMD EPYC).", "phonopy, phonon spectrum and thermal properties from given force constants (24 atoms): 11 s on 4 vCPUs (AMD EPYC).", "phonopy, phonon density of states from given force constants (24 atoms): 5 s on 4 vCPUs (AMD EPYC).", "phonopy, phonon dispersion from given force constants (24 atoms): 2 s on 4 vCPUs (AMD EPYC).", "Together these used 23 vCPU-hours."]}}